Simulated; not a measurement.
{"formula": "Sr2DyRuO6", "space_group": "P2_1/c", "property": "band gap", "method": {"name": "HSE06, without phonons or spin–orbit coupling", "program": "our DFT code", "known_error": "In our one test on a magnet of a 4d or 5d metal HSE06's gap was about 2 eV wider than the measured one, and in 44 magnetic insulators of 3d metals it missed by 0.7 eV on average."}, "notes": ["Real 4f levels can lie within the gap, and absorb light below it.", "Coordinates of k are in the reciprocal axes of the conventional cell.", "The remaining notes are on the crystal's structure and ground state.", "Dy is calculated as trivalent, with its 4f electrons held in the core, so their moment and levels are left out. Its PAW file is pslibrary's, regenerated with an added f projector that was set by agreement with VASP.", "r²SCAN can choose the wrong magnetic order, or give one to a crystal that really has none."], "caution": "The crystal's structure or ground state is in some doubt; see the notes after the results.", "values": {"band_gap_eV": 2.38, "gap_type": "indirect", "valence_top_at": "zone-boundary point k = (0.5, 0.5, 0)", "conduction_bottom_at": "zone-boundary point k = (0, 0, 0.5)", "least_direct_gap_eV": 2.55, "least_direct_gap_at": "zone-boundary point k = (0, 0, 0.5)"}, "structure": {"cell": {"a": 5.767, "b": 5.808, "c": 9.972, "beta": 124.99}, "sites": [["Sr", "4e", 0.2583, 0.0336, 0.7508], ["Dy", "2a", 0, 0, 0], ["Ru", "2d", 0.5, 0, 0.5], ["O", "4e", 0.1945, 0.0174, 0.2667], ["O", "4e", 0.2693, 0.6998, 0.0375], ["O", "4e", 0.3423, 0.2301, 0.0392]], "relaxed_in": "r²SCAN", "starting_structure": "a calculated one from the Materials Project"}, "ground_state": {"method": "r²SCAN", "program": "our DFT code", "energy_above_hull_meV_per_atom": 0, "band_gap_eV": 1.1, "magnetic_order_without_4f_moments": "antiferromagnetic"}, "notes_on_the_results": {"notes": ["The remaining notes are on the crystal's structure and ground state.", "The ground state leaves out spin–orbit coupling, which is strong on Ru, and can change or remove the moments, and with them the order and any gap."]}, "run_times": {"this_property": ["Our DFT code, HSE06 single point with band energies (20 atoms, 30 k-points, bands at 8 k-points, spin-polarised): 7.2 min on 16 vCPUs (AMD EPYC)."]}}